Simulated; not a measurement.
{"formula": "Mo3Zn2N", "space_group": "P4_132", "property": "relaxed structure and formation energy", "method": {"name": "r²SCAN", "program": "dft", "known_error": "On alloys and other crystals with few anions or none in our tests, it missed measured formation enthalpies by 0.05 eV per atom and volumes by 1.5% on average. Its competing phases and elements may have used one too. Put on one zero, their energies agreed within 0.13 meV per atom in nine of ten, but about one magnetic run in fifty ended in another state."}, "notes": ["A learned potential took the relaxation's first steps, and DFT finished it. No distortion of lower symmetry was looked for, except any that an order of spins or orbitals brings, so the crystal may be unstable against one.", "The hull is built from a list of measured and predicted phases of these elements, in the same method. Most of those were relaxed by a learned potential and then loosely by DFT, which in a few left the potential's cell as it was.", "In our tests the cohesive energies of 22 transition metals missed by 0.4 eV per atom on average, and a compound carries its elements' errors in proportion.", "The states at the Fermi level are averaged over about 0.1 eV.", "The formation energy is relative to bcc Mo, hcp Zn and N₂ molecules.", "Our list of phases has no other structure of this formula, so none was compared."], "values": {"formation_energy_eV_per_atom": -0.204, "energy_above_hull_meV_per_atom": 33, "cohesive_energy_eV_per_atom": 4.31, "band_gap_eV": 0.0, "states_at_fermi_level_per_eV_per_atom": 0.54, "unenhanced_sommerfeld_coefficient_mJ_per_K2_per_mol_of_atoms": 1.26, "density_g_per_cm3": 9.26, "volume_Å3_per_atom": 12.94, "magnetic_order": "none", "dimensions_of_bonding": 3, "is_polar": false, "nearest_neighbours_Å": {"Mo–N": 2.12, "Zn–Zn": 2.51}, "neighbours": {"Mo": "2 N at 2.12 Å (157° apart), 6 Zn (4 at 2.80 and 2 at 2.89 Å) and 6 Mo (2 at 2.80 and 4 at 2.86 Å)", "Zn": "3 Zn at 2.51 Å and 9 Mo (6 at 2.80 and 3 at 2.89 Å)", "N": "6 Mo at 2.12 Å"}, "lowest_mixture_of_other_formulas": [{"formula": "Mo3Zn3N", "space_group": "Fd-3m", "share_of_atoms": 0.778, "formation_energy_eV_per_atom": -0.226, "structure_is_from": "Alexandria"}, {"formula": "Mo", "share_of_atoms": 0.12}, {"formula": "Mo5N6", "space_group": "P6_3/mcm", "share_of_atoms": 0.102, "formation_energy_eV_per_atom": -0.595, "structure_is_by_analogy": true}], "energy_above_that_mixture_meV_per_atom": 33}, "structure": {"cell": {"a": 6.771}, "sites": [["Mo", "12d", 0.125, 0.2061, 0.4561], ["Zn", "8c", 0.0699, 0.0699, 0.0699], ["N", "4a", 0.375, 0.375, 0.375]], "relaxed_in": "r²SCAN", "before_relaxation": {"source": "a calculated one from the Alexandria database", "space_group": "P4_132", "cell": {"a": 6.828}, "sites": [["Mo", "12d", 0.125, 0.2068, 0.4568], ["Zn", "8c", 0.0699, 0.0699, 0.0699], ["N", "4a", 0.375, 0.375, 0.375]]}}, "notes_on_the_results": {"notes": ["No lower state came from starting with parallel or opposed spins. The first, coarse run had moments, which died in the relaxation."]}, "run_times": {"relaxation_and_ground_state": ["The learned potential PET-MAD, first guess at the structure, which DFT may not use (24 atoms): 11 s on 4 vCPUs (Intel Xeon).", "r²SCAN single point, 12 runs: from 13 s to 3.6 min (both of those: 24 atoms, 108 k-points, spin-polarised, light settings) on 4 vCPUs, summing to 13 min.", "r²SCAN single point (24 atoms, 108 k-points, spin-polarised, light settings): 22 s on 16 vCPUs (AMD EPYC).", "r²SCAN relaxation, 2 runs (24 atoms, 128 k-points, spin-polarised, 5 steps): 92 s to 1.7 min each on 4 vCPUs (Intel Xeon).", "r²SCAN single point with band energies (24 atoms, 128 k-points, bands at 48 k-points): 1.9 min on 4 vCPUs (Intel Xeon Platinum 8259CL).", "Together these used 79 vCPU-minutes."]}}